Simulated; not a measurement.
{"formula": "CaYNb2O7", "space_group": "Imma", "property": "refractive index and optical absorption", "method": {"name": "r²SCAN by independent particles, moved to HSE06's gap, without excitons, local fields, phonons or spin–orbit coupling", "program": "dft", "known_error": "We have no test on magnets, and in our tests on 54 other crystals with direct gaps over 1.2 eV, it missed the refractive index measured below the gap by 3% on average."}, "notes": ["The onsets share the error of HSE06's gap. In our one test on a magnet of a 4d or 5d metal HSE06's gap was about 2 eV wider than the measured one, and in 44 magnetic insulators of 3d metals it missed by 0.7 eV on average.", "Coordinates of k are in the reciprocal axes of the conventional cell.", "The remaining notes are on the crystal's structure and ground state.", "r²SCAN can choose the wrong magnetic order, or give one to a crystal that really has none."], "caution": "Some of these results are doubtful; see the notes after them.", "structure": {"cell": {"a": 7.167, "b": 7.434, "c": 10.439}, "sites": [["Ca", "4c", 0.25, 0.25, 0.25], ["Y", "4a", 0, 0, 0], ["Nb", "4b", 0, 0, 0.5], ["Nb", "4d", 0.25, 0.25, 0.75], ["O", "4e", 0, 0.25, 0.1183], ["O", "4e", 0, 0.25, 0.4348], ["O", "4e", 0, 0.25, 0.8451], ["O", "16j", 0.2045, 0.0434, 0.6237]], "relaxed_in": "r²SCAN", "starting_structure": "a calculated one from the Materials Project"}, "values": {"refractive_index_at_long_wavelengths": 2.27, "electronic_permittivity": 5.14, "refractive_index_at_589_nm": 2.1, "refractive_index_at_589_nm_by_polarisation": {"along a": 2.15, "along b": 2.06, "along c": 2.11}, "birefringence_at_long_wavelengths": 0.089, "birefringence_at_589_nm": 0.093, "abbe_number": null, "onset_of_direct_absorption_at_1_per_μm_eV": 1.32, "onset_above_band_gap_eV": 0.17, "onset_of_direct_absorption_at_10_per_μm_eV": 1.68, "direct_absorption_at_589_nm_per_μm": 5.5, "efficiency_of_an_ideal_solar_cell_0.5_μm_thick_by_direct_absorption_percent": 24.8}, "ground_state": {"method": "r²SCAN", "program": "dft", "energy_above_hull_meV_per_atom": 70, "magnetic_order": "antiferromagnetic"}, "notes_on_the_results": {"notes": ["Every transition is moved up by 1.06 eV, which makes the least direct gap 1.29 eV, as in HSE06. The band gap in HSE06 is 1.15 eV, and without phonons nothing is absorbed between the two.", "The transition across r²SCAN's least direct gap, at the zone-boundary point k = (0.5, 0, 0.5), is weak: its Kane energy 2|p|²/m is 0.01 eV, as a mean over polarisations (0.00 along a, 0.03 along b and 0.00 along c). No transition at that point up to 3.0 eV higher has a mean Kane energy of 1 eV.", "Some polarisation reaches 1 per μm at 1.29 eV, and at 1.57 eV all of them do, a spread of 0.27 eV. By axis, it is first reached at 1.48 eV along a, 1.29 eV along b and 1.57 eV along c.", "Up to 8 eV, the mean ε₂, smoothed by 0.1 eV, has peaks of 2.2 at 1.7 eV, 1.5 at 3.0 eV and 7.6 at 5.9 eV.", "Light of 589 nm lies above the direct gap, so the index there is the real part of a complex one, which we haven't tested and which can change fast with the wavelength. The mean index rises by 0.0495 from 656 to 486 nm, for an Abbe number of 22.3, which doesn't count, since the crystal absorbs at or near those wavelengths.", "Sunlight (AM1.5G) offers 42.5 mA/cm² above the band gap of 1.15 eV, of which a film 500 nm thick on a mirror, with no reflection at its front, absorbs 31.7 by direct transitions. With only the radiative loss of a perfect absorber with that gap, a film's efficiency would be 24.8%. That is as uncertain as the absorption near the edge.", "The shift exceeds the gap that it corrects, so the strength of the absorption near the edge is uncertain. Where that absorption is strong, the index is uncertain too, even at long wavelengths. In a magnet one shift for all transitions is crude, and those within an ion's own shell, which colour many such crystals, are missing.", "HSE06 can hold up moments and open a false gap in a compound of a 4d or 5d metal that is really a metal, as many ruthenates and molybdates are.", "The remaining notes are on the crystal's structure and ground state.", "Without a U, the gap in r²SCAN of a compound with moments on an open d shell can be several times too narrow."]}, "run_times": {"this_property": ["HSE06 single point with band energies (22 atoms, 3×3×3 k-mesh, bands at 5 k-points, spin-polarised): 60 s on 16 vCPUs (AMD EPYC).", "r²SCAN single point with independent-particle optics (22 atoms, 384 k-points, 191 bands, k·p interpolation between the k-points, spin-polarised): 2.3 min on 16 vCPUs (AMD EPYC).", "r²SCAN single point with independent-particle optics (22 atoms, 384 k-points, 1 k-point for the optics, 66 empty bands, spin-polarised): 81 s on 16 vCPUs (AMD EPYC).", "Together these used 74 vCPU-minutes."]}}